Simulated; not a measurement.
{"formula": "C15H14ClN5O4", "space_group": "C2/c", "property": "orbital make-up of the electronic states", "method": {"name": "r²SCAN+rVV10, with Löwdin's projections of the states", "program": "our DFT code", "known_error": "In our tests on 61 crystals, our DFT code and VASP agreed within 0.05 eV on a centre and 1 point on a share nine times in ten, but another choice of orbitals often changes a share by 10 to 60% of itself, and typically moves a centre by 0.1 eV, or by 0.3 for an early metal's d and 0.7 for a metal's p."}, "notes": ["Our DFT code projects the states on free atoms' orbitals, made orthogonal by Löwdin's method, and our own script averages over energy, so counts and shares are approximate.", "A shell's centre is the mean energy of the middle 80% of its filled states, over all its element's atoms, and its marks are the means around their 10% and 90% points. Its count includes its share of the bonds, so a formally empty shell has one too.", "Energies are from the valence-band top, and states are counted down to −12 eV. A shell may have gaps between its marks, so its centre is a mean and needn't be a level. Weight in a distant band can pull a mark far out, and the centre too.", "The shares of the highest filled and the lowest empty state are means over any states that are degenerate with them. Those within 0.3 eV can differ, since a flatter band nearby can outweigh that state.", "The rest of the states lies in shells that aren't named, such as most elements' outer s, or in no orbital, as between the atoms.", "The remaining notes are on the crystal's structure and ground state.", "In a crystal of molecules, the gap in r²SCAN+rVV10 was typically 35 to 45% narrower than by G₀W₀ in our tests."], "caution": "Some of these results are doubtful; see the notes after them.", "structure": {"cell": {"a": 10.505, "b": 19.298, "c": 7.609, "beta": 108.02}, "sites": [["C", "4e", 0, 0.2192, 0.25], ["C", "8f", 0.0939, 0.112, 0.1941], ["C", "8f", 0.0938, 0.1841, 0.1907], ["C", "8f", 0.1559, 0.105, 0.6891], ["C", "8f", 0.1528, 0.4134, 0.4102], ["C", "8f", 0.1759, 0.4838, 0.4076], ["C", "8f", 0.2129, 0.006, 0.1421], ["C", "8f", 0.239, 0.3676, 0.3616], ["H", "4e", 0, 0.0237, 0.25], ["H", "4e", 0, 0.2754, 0.25], ["H", "8f", 0.069, 0.3942, 0.4508], ["H", "8f", 0.0883, 0.1392, 0.7297], ["H", "8f", 0.1116, 0.4785, 0.9439], ["H", "8f", 0.1682, 0.2109, 0.1447], ["H", "8f", 0.2263, 0.312, 0.3645], ["H", "8f", 0.2585, 0.1071, 0.1138], ["O", "8f", 0.0794, 0.3517, 0.9008], ["O", "8f", 0.0887, 0.2656, 0.6838], ["N", "4e", 0, 0.0776, 0.25], ["N", "8f", 0.1305, 0.0371, 0.6904], ["N", "8f", 0.1882, 0.0766, 0.1421], ["Cl", "4e", 0, 0.6921, 0.25]], "relaxed_in": "r²SCAN+rVV10", "starting_structure": "a measured one from the Crystallography Open Database"}, "values": {"filled_shells": {"C 2p": {"electrons_per_atom": 2.7, "centre_eV": -5.44, "lower_mark_eV": -9.8, "upper_mark_eV": -1.6}, "H 1s": {"electrons_per_atom": 0.6, "centre_eV": -6.64, "lower_mark_eV": -10.4, "upper_mark_eV": -4.1}, "O 2p": {"electrons_per_atom": 4.7, "centre_eV": -4.21, "lower_mark_eV": -8.9, "upper_mark_eV": -1.9}, "N 2p": {"electrons_per_atom": 3.5, "centre_eV": -5.43, "lower_mark_eV": -10.4, "upper_mark_eV": -1.2}, "Cl 3p": {"electrons_per_atom": 1.4, "centre_eV": -8.75, "lower_mark_eV": -9.2, "upper_mark_eV": -6.9}}, "shares_within_0.3_eV_of_the_valence_band_top_percent": {"C 2p": 66, "N 2p": 32, "O 2p": 1, "the rest": 1}, "shares_within_0.3_eV_of_the_conduction_band_bottom_percent": {"C 2p": 73, "N 2p": 22, "the rest": 4}, "shares_of_the_highest_filled_state_percent": {"C 2p": 64, "N 2p": 34, "O 2p": 1, "the rest": 1}, "shares_of_the_lowest_empty_state_percent": {"C 2p": 72, "N 2p": 24, "the rest": 4}}, "ground_state": {"method": "r²SCAN+rVV10", "program": "our DFT code", "energy_above_hull_meV_per_atom": 416, "magnetic_order": "none"}, "notes_on_the_results": {"notes": ["What a shell has below the lowest energy that is counted, as in the 2s bands of N, O and F, is left out, so its count can be short. That limit may run through a band here, so the marks and centres of H 1s and N 2p may depend on it.", "The remaining notes are on the crystal's structure and ground state.", "Its volume ends 6% smaller than in the measured structure from which it began. The calculation leaves out thermal and zero-point expansion."]}, "run_times": {"this_property": ["Our DFT code, r²SCAN+rVV10 single point with density of states (78 atoms, 36 k-points, 392-point k-mesh for the density of states): 4.4 min on 16 vCPUs (Intel Xeon)."]}}